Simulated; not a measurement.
{"formula": "ScVO4", "space_group": "I4_1/a", "property": "barrier to an ion's migration", "of": {"ion": "Sc", "charge": 3, "mechanism": "vacancy", "path": "the easiest that leads in all three directions"}, "method": {"name": "r²SCAN in a supercell, on paths from nudged elastic bands in the learned potential PET-MAD", "program": "The DFT code, with UPET 0.3.1 and ASE 3.30 for the paths", "known_error": ""}, "notes": ["The barrier is the least energy, above the lowest form of one isolated vacancy, at which the hops that were found join into one network in three directions. The energy to make the vacancy, its binding to other defects, and zero-point motion are left out.", "The supercell has 96 atoms and repeats every 9.7 Å, with the crystal's lattice held. The vacancy is made by removing Sc³⁺, against a uniform background charge, so no polaron goes with it. A real vacancy may take a lower charge than that.", "The potential's own figures and the size corrections come from structures that the learned potential PET-MAD relaxed and DFT didn't. The potential was trained on r²SCAN, and has no notion of charge.", "Each energy has its own size correction, for the strain between the defect and its periodic copies, which the potential finds in a cell of 192 atoms. By a sum over point charges, the charge's interaction with its copies makes the barrier too high by about 1.5 eV divided by the static permittivity, which wasn't calculated.", "The search follows a limited number of forms and hops, and can miss a lower path.", "Fixed settings of the search for hops, unless a run says otherwise: BFGS relaxes the defect's forms to 0.015 eV/Å or for 150 steps, whichever comes first. Each hop is first relaxed halfway along, in up to 5 of the roomiest ways past the atoms in between. Only hops that may bear on a barrier, and a few more, get a band, by one of those ways. Another way gets one only if its middle lies below that band's top, so a lower way can be missed. A band starts with 5 to 9 images between its ends, and has springs of 1 eV/Å² and the improved tangent. FIRE moves it to 0.3 eV/Å or for 25 steps, and then, with its top image climbing and looser limits for the others, to 0.04 eV/Å or for 80 steps. A band that passes a resting place is split there. A top image that hasn't settled is then moved on its own, by BFGS. A hop is given up if its ends relax to other places, if over 0.12 eV/Å is left on its top image, or if an atom jumps over 2.2 Å between images. In a larger cell BFGS relaxes each form and saddle to 0.01 eV/Å or for 110 steps, with a saddle kept from moving along its unstable mode, or along its band if none is found. It counts as lost there if its fastest atom's distance to one of its 4 nearest neighbours changes by over 0.3 Å. Any band still running 120 minutes into the search is stopped, and so is any relaxation at 180 minutes.", "Fixed settings of the denser bands in PET-MAD: up to 12 hops that still have no saddle, and may decide the easiest path or the barrier that was asked for, get such bands from two starts, and keep the lower. Those have 7 to 35 images between their ends, whatever number the run has set, and springs of 5 eV/Å². FIRE moves them whole for up to 250 steps, and only then do their top images climb, by BFGS. They are given up 220 minutes into the search, and in this potential the search's other two limits on time are 180 minutes longer than usual.", "Fixed settings of DFT's correction of a hop: it takes up to 10 quasi-Newton steps, which start from the potential's force constants and move no atom over 0.2 Å. They end once the next is predicted to change the energy by under 0.02 eV, or 0.06 after the last that is allowed, and that change is added. A saddle whose first forces reach 0.15 eV/Å (rms) is also tested by a step off it, if any step is left.", "The remaining notes are on the crystal's structure and ground state.", "In our tests on thirteen oxides of pentavalent V, the gap in r²SCAN was from 13% narrower than the measured one to 30% wider, and more often wider."], "values": {"barrier_in_all_three_directions_eV": 2.69, "hops_calculated_in_DFT": [{"between": "two Sc sites", "length_Å": 3.6, "direction": "along ⟨201⟩", "saddle_above_the_lowest_form_eV": 2.69}], "neighbours_of_the_moving_ion": {"at_the_limiting_saddle": "4 O at 1.90 to 2.11 Å", "nearest_other_atom_there": "O at 2.81 Å", "nearest_O_there_had_they_not_moved": "1.32 to 2.36 Å", "nearest_O_when_it_is_on_its_lattice_site": "8 at 2.19 to 2.27 Å"}, "size_correction_in_the_barrier_eV": -0.12, "by_the_learned_potential_alone": {"barrier_in_all_three_directions_eV": 2.57, "energies_along_the_limiting_hop_without_size_correction_eV": [0.01, 0.41, 1.06, 1.85, 2.68, 1.69, 0.93, 0.32, 0.0], "limiting_hop_bows_by_Å": 0.3}}, "structure": {"origin_choice": 2, "cell": {"a": 4.851, "c": 10.621}, "sites": [["Sc", "4a", 0, 0.25, 0.125], ["V", "4b", 0, 0.25, 0.625], ["O", "16f", 0.1617, 0.0111, 0.2928]], "relaxed_in": "r²SCAN", "starting_structure": "a calculated one from the Open Quantum Materials Database"}, "ground_state": {"method": "r²SCAN", "program": "dft", "energy_above_hull_meV_per_atom": 24, "magnetic_order": "none"}, "notes_on_the_results": {"notes": ["On the potential's vacancy and saddle, r²SCAN found forces of 0.11 eV/Å (rms). Relaxing them in r²SCAN moved atoms by up to 0.07 Å. That took 1 step for the vacancy and 1 step for the saddle.", "Of 2 candidate hops, the potential has a finished band for each. With no correction for the cell's size, it has the limiting hop's top at 2.68 eV. The lowest hop that this calculation left to the potential is one of 4.85 Å along a, with its top at 2.97 eV.", "The easiest path, which crosses the crystal in the ab plane, takes 2.64 eV, by a calculation that rests partly on structures which only the potential relaxed.", "In the supercell the potential has 2.68 eV for the saddle that limits its own easiest path, and on the same structures, with no atom moved, a second potential, PET-OMat, has 2.86 eV.", "The remaining notes are on the crystal's structure and ground state.", "The crystal lies 24 meV per atom above another structure of this formula, a measured one (COD 4501809) in space group I4_1/amd."]}, "run_times": {"this_property": ["The learned potential PET-MAD, relaxations and nudged elastic bands for a vacancy's hops, then single points of the smaller cell in PET-OMat (95 atoms, at least 2 paths, minima and saddles relaxed again with 191 atoms): 2.7 min on 16 vCPUs (Intel Xeon).", "The learned potential PET-MAD, finite-difference Hessian to precondition DFT's steps, 2 runs (95 atoms): 2.4 to 2.6 min each on 4 vCPUs (AMD EPYC).", "r²SCAN single point, 3 runs (95 atoms, 1 k-point, charged cell): 25 to 27 s each on 4 vCPUs (AMD EPYC), summing to 77 s.", "r²SCAN single point (95 atoms, 1 k-point, charged cell): 35 s on 4 vCPUs (AMD EPYC).", "Together these used 71 vCPU-minutes."]}}